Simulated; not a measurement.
{"formula": "MgCoNiGa", "space_group": "F-43m", "property": "altermagnetism and spin splitting", "method": {"name": "r²SCAN", "program": "dft", "known_error": "Its classing of a given order agreed with a second analysis for all 137 antiferromagnets in our tests, so it is as sure as the calculated order and structure."}, "notes": ["The remaining notes are on the crystal's structure and ground state.", "r²SCAN puts the magnetic metals Cr, Fe and Co too low in energy beside many of their compounds, so one that has been made can seem unstable, most of all where that element is among its competing phases.", "r²SCAN can give a metal moments that are too large, or that the real one lacks, and can choose the wrong order."], "structure": {"cell": {"a": 5.863}, "sites": [["Mg", "4a", 0, 0, 0], ["Co", "4c", 0.25, 0.25, 0.25], ["Ni", "4d", 0.75, 0.75, 0.75], ["Ga", "4b", 0.5, 0.5, 0.5]], "relaxed_in": "r²SCAN", "starting_structure": "a calculated one from the Open Quantum Materials Database"}, "values": {"is_altermagnet": false, "largest_spin_moment_within_a_sphere_μB": 1.3}, "ground_state": {"method": "r²SCAN", "program": "dft", "energy_above_hull_meV_per_atom": 94, "magnetic_order": "antiferromagnetic"}, "notes_on_the_results": {"notes": ["In the calculated order, spins are opposed in 2/3 of the Co–Co pairs at 4.15 Å and in none at 5.86 Å. The real crystal's pattern can be another.", "It isn't an altermagnet, since a translation takes one spin's atoms to the other's, which makes the two spins' bands the same at every k-point. None of the orders that were searched is one."]}}